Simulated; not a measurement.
{"formula": "ErPtSb", "space_group": "F-43m", "property": "Seebeck coefficient against doping and temperature", "of": {"carriers": "electrons"}, "method": {"name": "Boltzmann equation at a constant relaxation time, on r²SCAN's bands with spin–orbit coupling", "program": "VASP 6.6.1 and BoltzTraP2 26.3.1", "known_error": "In our tests on six undoped semimetals at 300 K, it had the wrong sign in four, and missed the measured coefficients by 9 to 177 μV/K. In later tests with our DFT code on ScAs and WSi₂, whose bands overlap by over 1 eV, it had the right signs, and missed their small coefficients by up to 7 μV/K. In our tests on 18 doped crystals with gaps under 1 eV in r²SCAN, it missed 76 measured coefficients by 24 μV/K in the median, and nine in ten by under 100."}, "notes": ["The bands are VASP's, with its own PAW files, since our DFT code can't give spin–orbit coupling with the PAW files that we made to hold 4f in the core. So their gap without the coupling can differ from the ground state's.", "BoltzTraP2 interpolated the bands from 89 k-points that symmetry leaves distinct, and misses further points near the edges by about 2 meV.", "In an intermetallic compound of a transition metal, HSE06 can make the gap far too wide.", "Each mass is that of one parabolic band with as many electrons and the same conductivity or Seebeck coefficient. Those are of the electrons alone, and count the undoped crystal's own among them.", "While one sign of carrier conducts, the coefficient depends on how the relaxation time changes with energy, and not on its length. The second set of values has scattering in proportion to the density of states, which in doped crystals missed measurements by more, nearly always falling short, and sometimes had the wrong sign.", "Doping only moves the Fermi level in the static crystal's bands, which is crude at 10²¹ per cm³. Phonon drag and polarons are left out, and whether the crystal can be so doped or so heated isn't calculated.", "The remaining notes are on the crystal's structure and ground state.", "Er is calculated as trivalent, with its 4f electrons held in the core, so their moment and levels are left out. Its PAW file is pslibrary's, regenerated with an added f projector that was set by agreement with VASP.", "The ground state's band edges weren't searched for again with spin–orbit coupling, so its gap with that may be too wide. The ground state's two gaps alone don't show whether spin–orbit coupling has inverted the bands.", "With spin–orbit coupling a gap in r²SCAN is usually too narrow, unless the bands are inverted, so it needn't be nearer the real one than the gap without.", "The ground state's values with spin–orbit coupling are our DFT code's without it, plus the changes that VASP finds in r²SCAN, since our DFT code can't add it with our PAW files that hold 4f electrons in the core."], "caution": "Some of these results are doubtful; see the notes after them.", "values": {"net_doping_per_cm3": [1e+18, 1e+19, 1e+20, 1e+21], "seebeck_coefficient_microvolt_per_K": {"300 K": [-104, -63, -126, -71], "600 K": [-104, -191, -209, -126], "900 K": [-7, -155, -276, -165]}, "seebeck_coefficient_with_scattering_by_density_of_states_microvolt_per_K": {"300 K": [-15, 22, 90, -36], "600 K": [-75, 0, 63, 6], "900 K": [-75, -55, 28, 40]}, "conductivity_over_relaxation_time_1e18_per_ohm_m_s": {"300 K": [0.46, 1.9, 6.5, 44], "600 K": [0.48, 1.3, 6.1, 45], "900 K": [1.3, 1.4, 5.7, 45]}, "undoped_seebeck_coefficient_microvolt_per_K": {"300 K": -119, "600 K": -32, "900 K": 12}, "undoped_seebeck_coefficient_with_scattering_by_density_of_states_microvolt_per_K": {"300 K": -163, "600 K": -94, "900 K": -77}, "undoped_conductivity_over_relaxation_time_1e18_per_ohm_m_s": {"300 K": 0.074, "600 K": 0.42, "900 K": 1.3}, "undoped_carriers_of_each_sign_per_cm3": {"300 K": 8.9e+16, "600 K": 1.2e+18, "900 K": 7.3e+18}, "fermi_level_above_the_conduction_band_bottom_eV": {"300 K": [0.09, 0.23, 0.35, 0.49], "600 K": [0.04, 0.15, 0.29, 0.47], "900 K": [0.01, 0.05, 0.22, 0.45]}, "conductivity_mass_in_electron_masses": {"300 K": [0.062, 0.14, 0.43, 0.64], "600 K": [0.13, 0.22, 0.46, 0.63], "900 K": [0.34, 0.37, 0.5, 0.63]}, "seebeck_mass_in_electron_masses": {"300 K": [0.038, 0.1, 1.0, 2.4], "600 K": [0.1, 0.22, 1.1, 2.4], "900 K": [0.56, 0.65, 1.4, 2.3]}, "highest_power_factor_over_relaxation_time_1e10_W_per_m_K2_s": {"300 K": 22, "600 K": 72, "900 K": 120}, "doping_at_that_power_factor_per_cm3": {"300 K": 7e+20, "600 K": 1e+21, "900 K": 1e+21}, "seebeck_coefficient_at_that_power_factor_microvolt_per_K": {"300 K": -82, "600 K": -126, "900 K": -165}, "with_a_coefficient_of_at_least_100_microvolt_per_K": {"highest_power_factor_over_relaxation_time_1e10_W_per_m_K2_s": {"300 K": 22}, "doping_at_that_power_factor_per_cm3": {"300 K": 5e+20}, "seebeck_coefficient_at_that_power_factor_microvolt_per_K": {"300 K": -101}}, "gap_of_these_bands_eV": 0.11}, "structure": {"cell": {"a": 6.53}, "sites": [["Er", "4a", 0, 0, 0], ["Pt", "4c", 0.25, 0.25, 0.25], ["Sb", "4b", 0.5, 0.5, 0.5]], "relaxed_in": "r²SCAN", "starting_structure": "a calculated one from the Materials Project"}, "ground_state": {"method": "r²SCAN", "program": "our DFT code", "energy_above_hull_meV_per_atom": 0, "magnetic_order_without_4f_moments": "none"}, "notes_on_the_results": {"notes": ["The undoped crystal's own electrons and holes change the coefficient by 10 μV/K or more up to 10¹⁸ per cm³ at 600 K and up to 10¹⁹ at 900 K, and the second set's often at heavier doping and lower temperature too. Those values hang on the gap, and on giving electrons and holes the same relaxation time. In our DFT code and without spin–orbit coupling, HSE06 gives these bands a gap of 0.67 eV.", "The bands have a gap of 0.11 eV, against a gap of 0.32 eV without spin–orbit coupling. A narrow gap or an overlap can change much with the method, and these results with it. The 4f electrons of Er are held in the core. That leaves out their moments, which would scatter the carriers, and their levels, which may lie in the gap and trap them.", "Within 0.3 eV of their bottom, the conduction bands have minima at Γ (one valley).", "The undoped values hang on the gap, and the coefficient above all on the assumption that electrons and holes have the same relaxation time. At 900 K the two sets disagree even in its sign, so the bands alone don't settle it. At 300 K they hold only for a perfect crystal, since a real one's defects can outnumber so few carriers.", "The highest power factor is sought among the dopings of 10¹⁷ to 10²¹ per cm³ that give the coefficient the carriers' own sign, and leave the Fermi level within 0.5 eV of the gap. At 600 and 900 K it is still rising at one of those limits. At 300 K its coefficient is under 100 μV/K in size, so the carriers' own conduction of heat would leave a poor thermoelectric.", "The remaining notes are on the crystal's structure and ground state.", "Without spin–orbit coupling, a narrow gap in r²SCAN of a compound of Sb, Te, Hg or Tl can be too wide as well as too narrow."]}, "run_times": {"this_property": ["VASP, r²SCAN single point, 2 runs (3 atoms): 21 s (4×4×4 k-mesh, light settings) and 72 s (7×7×7 k-mesh) on 4 vCPUs (AMD EPYC).", "VASP, r²SCAN single point with band energies (3 atoms, 7×7×7 k-mesh, bands at 76 k-points): 75 s on 4 vCPUs (AMD EPYC).", "VASP, r²SCAN+SOC single point with band energies, 4 runs (3 atoms, 7×7×7 k-mesh): from 5.2 min (bands at 21 k-points) to 9.7 min (bands at 29 k-points) on 4 vCPUs, summing to 28 min.", "BoltzTraP2, band interpolation and Boltzmann transport (3 atoms, 8 bands, 89 irreducible k-points): 13 s on 4 vCPUs (AMD EPYC).", "BoltzTraP2, band interpolation and search for valleys (3 atoms, 8 bands, 89 irreducible k-points): 18 s on 4 vCPUs (AMD EPYC).", "Together these used 2.1 vCPU-hours."]}}